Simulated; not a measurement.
{"formula": "Ba8CaB6N12", "space_group": "Pm-3m", "property": "electric field gradients and quadrupole couplings", "method": {"name": "r²SCAN", "program": "dft", "known_error": "In our tests on 74 crystals, 83 quadrupole couplings of various elements lay typically 10% from the measured ones, and within 25% four times in five, though small ones can be far off."}, "notes": ["The gradients are for atoms at rest. Vzz is the tensor's principal value of largest size. A coupling is the size of eQVzz/h, for the isotope's tabulated quadrupole moment Q (Stone, IAEA, INDC(NDS)-0833, 2021). A site's number counts its element's sites in the structure's order.", "The remaining notes are on the crystal's structure and ground state.", "The gap in r²SCAN is typically 20 to 30% too narrow, by our tests."], "structure": {"cell": {"a": 7.914}, "sites": [["Ba", "8g", 0.2613, 0.2613, 0.2613], ["Ca", "1a", 0, 0, 0], ["B", "3c", 0, 0.5, 0.5], ["B", "3d", 0.5, 0, 0], ["N", "6e", 0.3286, 0, 0], ["N", "6f", 0.1691, 0.5, 0.5]], "relaxed_in": "r²SCAN", "starting_structure": "a guess, made by putting other elements into another crystal's structure, and relaxing or resizing it with learned potentials"}, "values": {"sites": {"Ba": {"Vzz_1e21_V_per_m2": -10.1, "asymmetry": 0.0, "isotope": "137Ba", "quadrupole_coupling_size_MHz": 57.6, "highest_NQR_line_MHz": 28.8}, "Ca": {"Vzz_1e21_V_per_m2": 0.0}, "B1": {"Vzz_1e21_V_per_m2": -3.49, "asymmetry": 0.0, "Vzz_axis": "along ⟨100⟩ (towards a neighbouring N)", "isotope": "11B", "quadrupole_coupling_size_MHz": 3.42, "highest_NQR_line_MHz": 1.71}, "B2": {"Vzz_1e21_V_per_m2": -3.35, "asymmetry": 0.0, "Vzz_axis": "along ⟨100⟩ (towards a neighbouring N)", "isotope": "11B", "quadrupole_coupling_size_MHz": 3.29, "highest_NQR_line_MHz": 1.64}, "N1": {"Vzz_1e21_V_per_m2": -0.22, "asymmetry": 0.0, "isotope": "14N", "quadrupole_coupling_size_MHz": 0.11, "highest_NQR_line_MHz": 0.082}, "N2": {"Vzz_1e21_V_per_m2": -0.86, "asymmetry": 0.0, "isotope": "14N", "quadrupole_coupling_size_MHz": 0.426, "highest_NQR_line_MHz": 0.319}}}, "ground_state": {"method": "r²SCAN", "program": "dft", "energy_above_hull_meV_per_atom": 3, "magnetic_order": "none"}, "notes_on_the_results": {"notes": ["By Löwdin's projections, B1's p orbital along the axis of Vzz holds 0.82 electrons, and the two across it 0.68 each on average; B2's p orbital along the axis of Vzz holds 0.81 electrons, and the two across it 0.68 each on average. These counts move charge from anions to cations, so they compare only between sites with like neighbours, and to about 0.03 electron. In our tests an imbalance of under 0.2 electron followed the gradient poorly."]}, "run_times": {"this_property": ["r²SCAN single point with electric field gradients (27 atoms, 5×5×5 k-mesh): 14 s on 4 vCPUs (AMD EPYC).", "r²SCAN single point (27 atoms, 5×5×5 k-mesh): 25 s on 4 vCPUs (AMD EPYC).", "Together these used 2.6 vCPU-minutes."]}}